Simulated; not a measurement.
{"formula": "Ba2SiAsP", "space_group": "Pmmn", "property": "electric field gradients and quadrupole couplings", "method": {"name": "r²SCAN+rVV10", "program": "dft", "known_error": "In our tests on 74 crystals, 83 quadrupole couplings of various elements lay typically 10% from the measured ones, and within 25% four times in five, though small ones can be far off."}, "notes": ["The gradients are for atoms at rest. Vzz is the tensor's principal value of largest size. A coupling is the size of eQVzz/h, for the isotope's tabulated quadrupole moment Q (Stone, IAEA, INDC(NDS)-0833, 2021)."], "caution": "Some of these results are doubtful; see the notes after them.", "values": {"sites": {"Ba": {"Vzz_1e21_V_per_m2": 2.63, "asymmetry": 0.95, "isotope": "137Ba", "quadrupole_coupling_size_MHz": 15.0, "highest_NQR_line_MHz": 8.55}, "Si": {"Vzz_1e21_V_per_m2": 3.33, "asymmetry": 0.59}, "As": {"Vzz_1e21_V_per_m2": 17.6, "asymmetry": 0.56, "Vzz_axis": "along c (towards a neighbouring Si)", "isotope": "75As", "quadrupole_coupling_size_MHz": 132, "highest_NQR_line_MHz": 69.5}, "P": {"Vzz_1e21_V_per_m2": 9.37, "asymmetry": 0.17}}}, "structure": {"origin_choice": 2, "cell": {"a": 4.356, "b": 8.817, "c": 7.712}, "sites": [["Ba", "4e", 0.25, 0.0115, 0.2451], ["Si", "2a", 0.25, 0.25, 0.5892], ["As", "2a", 0.25, 0.25, 0.8911], ["P", "2b", 0.25, 0.75, 0.5367]], "relaxed_in": "r²SCAN+rVV10", "starting_structure": "a calculated one from the Alexandria database"}, "ground_state": {"method": "r²SCAN+rVV10", "program": "dft", "energy_above_hull_meV_per_atom": 129, "magnetic_order": "none"}, "notes_on_the_results": {"notes": ["By Löwdin's projections, As's p orbital along the axis of Vzz holds 1.07 electrons, and the two across it 1.39 each on average. These counts move charge from anions to cations, so they compare only between sites with like neighbours, and to about 0.03 electron. In our tests such counts followed large changes of a gradient, but not always those of about 10%.", "At Ba, Si and P, a coarser mesh of k-points may change the gradient by up to a quarter, or by 0.04 × 10²¹ V/m² where it is small.", "Where the asymmetry is near 1, Vzz's sign and axis say little."]}, "run_times": {"this_property": ["r²SCAN+rVV10 single point with electric field gradients, 2 runs (10 atoms): 12 s (660 k-points) and 30 s (1,344 k-points) on 16 vCPUs (Intel Xeon).", "r²SCAN+rVV10 single point (10 atoms, 320 k-points): 19 s on 16 vCPUs (Intel Xeon).", "Together these used 16 vCPU-minutes."]}}